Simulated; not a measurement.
{"property": "formation energy and charge levels of a defect in a 2D semiconductor or insulator", "host": "monolayer WSe₂ (2H)", "formula": "WSe2", "defect": "C on a site of Se beside C on a site of Se in the same plane of atoms", "symbol": "C_Se–C_Se", "series": ["Atoms on a site of Se, beside another of the same in the same plane of atoms, in monolayer WSe₂, with what is put in changing", "Monolayers with C on the site of an anion beside C on the site of an anion in the same plane of atoms, with the host changing"], "method": "Plane-wave PAW DFT in our DFT code, on a free-standing monolayer that repeats only in its plane, with no symmetry and no vibrations. r²SCAN+rVV10 made 70 rough relaxations in a cell of 48 sites at one k-point, from different sites, remade bonds, random moves and net spins, and from the lowest neutral shapes among 120 relaxations in the learned potential PET-MAD and in another. r²SCAN+rVV10 relaxed the lowest few at each charge in the main cell of 108 sites at Γ, and HSE06, which has no dispersion here, relaxed the lowest few of those, and each charge's shape at the next. r²SCAN+rVV10 also tried HSE06's lowest. rev-vdW-DF2 relaxed only r²SCAN+rVV10's lowest, or failing that HSE06's. Each of these three functionals has its own lattice, which is held. Forces were brought under 0.025 eV/Å. The charges from −2 to +2 were tried. The screened hybrid is a single point on HSE06's structure. It is r²SCAN with a share of exact exchange that follows the sheet's calculated screening, from 6% at short range to 100% at long range. Spin–orbit coupling is only in the values that name it, which are single points with any moment along the normal. Each listed charge's lowest state in the main cell was tested by our DFT code's search for lower electronic states. A charged cell is corrected to a lone defect by our own form of the dielectric-slab correction (after Komsa and others, Phys. Rev. X 4, 031044), with r²SCAN+rVV10's static polarisabilities and the far atoms' potentials.", "lab_check_and_known_error": "This kind missed its lab check for levels, sites and ionisation energies, and passed it for the type of doping. The levels were measured by tunnelling in Mo and W dichalcogenides on substrates, while these sheets are free, and are themselves uncertain by 0.1 to 0.35 eV. With spin–orbit shifts added, HSE06's one-electron levels missed 21 measured depths by 0.30 eV on average (14% of the gap, against a mark of 10%), mostly by being shallower, and ordered 87% of clearly different pairs rightly. Its charge transition levels missed 12 by 0.29 eV (15%), the screened hybrid's by 0.27 (14%), and both ordered only 55% rightly. HSE06 had the measured type of doping in 24 of 26 cases, and the site, shape or spin in 10 of 14, some of them measured on thicker crystals, and two hosts' ionisation energies missed by 3% on average. Before doubtful measurements were set aside those were 25 of 29, 10 of 15 and, for three hosts, 6%. No formation energy was checked against a measurement. In r²SCAN+rVV10, and mostly in Mo and W dichalcogenides, a cell about twice as large moved formation energies and levels by 0.02 eV on average (under 1% of the mean energy or gap), though a shallow carrier's can move by 0.2. In that functional VASP repeated 49 formation energies to 0.02 eV on average (0.7% of their mean size), and 99 levels to under 0.01 eV (0.3% of the gap). In 59 cases from across this kind, a search with three times the starts found an HSE06 state that was over 0.1 eV lower (4% of a typical gap) at 10 of 195 charges, by up to 0.85 eV, though at none in a Mo or W dichalcogenide.", "definitions": "A defect counts as named while its guests stay near their sites and no other atom leaves its own by most of a bond. Other defects of the same atoms, such as swaps, weren't searched in full. Charge transition levels are thermodynamic, between the lowest shapes and spins found at each charge, and include the weakly screened energy of charging a sheet in vacuum. Of the band gaps, only the screened hybrid's and G₀W₀'s have that energy too, so a level just beyond another method's edge (a negative depth) can be inside a free sheet's gap. The screened hybrid's depths can be a few tenths of an eV too large, as its gap is mostly wider than G₀W₀'s and lacks spin–orbit coupling. A substrate or a dielectric would narrow the gap, and make donors and acceptors shallower. A carrier spreads over the cell if its mean weight on the outer half of the atoms is over 60% of that on all. A charge that is only such a carrier isn't counted, and a method that doesn't hold a charge has no value for its levels. A defect that is positive at mid-gap acts as a donor, and one that is negative as an acceptor, while a neutral one may still be a deep trap. There two charges are given where a level lies within 0.1 eV, and a neutral defect's spread carrier counts as given up. The screening length is 2π times the in-plane polarisability. One-electron levels are Kohn–Sham eigenvalues above that method's valence band, aligned by the far atoms with no charge correction. They're among the ten bands on either side of the last filled one, less those that spread over the cell. Without spin or spin–orbit coupling each holds two electrons. HSE06's solid reservoirs have r²SCAN+rVV10's cells, which are scaled to its own minimum unless they hold layers, chains or molecules. In a limit that is rich in one of the host's elements, the monolayer sets the other's, and no further compound is considered. A method in which the monolayer is unstable against its elements has no such limits. Heights count from the bent sheet, and nearest atoms are in Å from the defect's middle, with z along the normal. Moments are Hirshfeld's. A small v is a vacancy.", "notes": ["At the charge +2, r²SCAN+rVV10 didn't hold a further hole at the defect.", "In the screened hybrid the charge +1 is stable over less than 0.15 eV, which is within the method's error.", "In the screened hybrid the charge -2 is stable over less than 0.15 eV, which is within the method's error."], "host_values": {"lattice_constants_Å": {"HSE06": [3.287], "r²SCAN+rVV10": [3.299], "rev-vdW-DF2": [3.304]}, "bonds_in_HSE06_Å": {"W–Se": [2.52]}, "band_gap_eV": {"HSE06": 2.08, "screened hybrid": 2.58, "r²SCAN+rVV10": 1.7, "rev-vdW-DF2": 1.6, "r²SCAN+rVV10 with spin–orbit coupling": 1.41, "G₀W₀ from r²SCAN, on HSE06's structure": 2.35}, "valence_band_from_the_vacuum_eV": {"HSE06": -5.47, "screened hybrid": -5.77, "r²SCAN+rVV10": -5.34, "rev-vdW-DF2": -5.31, "r²SCAN+rVV10 with spin–orbit coupling": -5.09}, "static_screening_length_in_r²SCAN+rVV10_Å": 44.1, "formation_energy_eV_per_formula_unit": {"HSE06": -1.94, "r²SCAN+rVV10": -1.62, "rev-vdW-DF2": -1.48}}, "formation_energy_when_neutral_eV": {"from graphite and solid Se (P3_121)": {"HSE06": 6.59, "r²SCAN+rVV10": 6.18, "rev-vdW-DF2": 5.78}, "on the two limits": "They are lower bounds, since a guest's own compounds with the host's elements may form first, which can raise them by several eV.", "W-rich, with C from graphite": {"HSE06": 4.65, "r²SCAN+rVV10": 4.56, "rev-vdW-DF2": 4.3}, "Se-rich, with C from graphite": {"HSE06": 6.59, "r²SCAN+rVV10": 6.18, "rev-vdW-DF2": 5.78}}, "energy_to_part_it_into_its_two_neutral_defects_eV": {"HSE06": 0.04, "r²SCAN+rVV10": 0.03, "rev-vdW-DF2": 0.03}, "charge_with_the_Fermi_level_at_mid_gap": {"HSE06": "0", "screened hybrid": "0", "r²SCAN+rVV10": "0", "rev-vdW-DF2": "0"}, "charges_stable_within_the_gap": {"HSE06": [0, -1], "screened hybrid": [1, 0, -1, -2]}, "charge_transition_levels": [{"transition": "(+1/0)", "from_the_vacuum_eV": {"HSE06": -5.71, "screened hybrid": -5.71}, "above_the_valence_band_eV": {"HSE06": -0.23, "screened hybrid": 0.06}, "below_the_conduction_band_eV": {"HSE06": 2.31, "screened hybrid": 2.52}}, {"transition": "(0/-1)", "from_the_vacuum_eV": {"HSE06": -4.27, "screened hybrid": -4.34, "r²SCAN+rVV10": -4.33, "rev-vdW-DF2": -4.32, "r²SCAN+rVV10 with spin–orbit coupling": -4.33}, "above_the_valence_band_eV": {"HSE06": 1.21, "screened hybrid": 1.42, "r²SCAN+rVV10": 1.01, "rev-vdW-DF2": 0.99, "r²SCAN+rVV10 with spin–orbit coupling": 0.76}, "below_the_conduction_band_eV": {"HSE06": 0.87, "screened hybrid": 1.15, "r²SCAN+rVV10": 0.69, "rev-vdW-DF2": 0.6, "r²SCAN+rVV10 with spin–orbit coupling": 0.65}}, {"transition": "(-1/-2)", "from_the_vacuum_eV": {"HSE06": -3.22, "screened hybrid": -3.27, "r²SCAN+rVV10": -3.32, "rev-vdW-DF2": -3.42, "r²SCAN+rVV10 with spin–orbit coupling": -3.32}, "above_the_valence_band_eV": {"HSE06": 2.25, "screened hybrid": 2.5, "r²SCAN+rVV10": 2.02, "rev-vdW-DF2": 1.9, "r²SCAN+rVV10 with spin–orbit coupling": 1.77}, "below_the_conduction_band_eV": {"HSE06": -0.18, "screened hybrid": 0.08, "r²SCAN+rVV10": -0.32, "rev-vdW-DF2": -0.3, "r²SCAN+rVV10 with spin–orbit coupling": -0.36}}], "agreement_of_the_methods": "HSE06, r²SCAN+rVV10 and rev-vdW-DF2 agree on the sign of the formation energy from the elements, and span 0.81 eV, or 12% of the largest. HSE06, screened hybrid, r²SCAN+rVV10 and rev-vdW-DF2 agree on its charge at mid-gap. From the vacuum, the 2 functionals' (+1/0) levels span 0.00 eV, or 0% of HSE06's gap. From the vacuum, the 4 functionals' (0/-1) levels span 0.07 eV, or 3% of HSE06's gap. From the vacuum, the 4 functionals' (-1/-2) levels span 0.20 eV, or 10% of HSE06's gap.", "states": [{"charge": 1, "method": "HSE06", "net_spin_μB": 1, "structure": "One C lies 0.97 Å inwards from a site of Se, with 3 W at 2.01 and 2.04 (×2) Å. One C lies 0.97 Å inwards from a site of Se, with 3 W at 2.01 and 2.04 (×2) Å. The two sites are 3.28 Å apart, in one plane of atoms. The C and the other C are 3.21 Å apart.", "largest_moments_μB": ["W 0.18", "W 0.11", "W 0.11", "W 0.07", "W 0.07"], "Bader_charges_e": ["C -1.07", "C -1.07"], "one_electron_levels_in_the_gap_eV": {"HSE06": ["1.22: up, empty, 36% on Se, 33% on C, 32% on W", "1.52: up, empty, 42% on Se, 35% on W, 23% on C", "0.26: down, empty, 67% on W, 26% on Se, 8% on C", "1.23: down, empty, 36% on Se, 32% on C, 32% on W", "1.53: down, empty, 41% on Se, 36% on W, 23% on C"]}, "charge_correction_eV": 0.72, "nearest_atoms": ["C 0.80 -1.39 0.57", "C -0.80 1.39 0.57", "W 2.44 -0.50 -0.18", "W 0.78 2.36 -0.18", "W 0.79 -3.30 -0.15", "W -2.47 2.33 -0.15", "W -0.85 -0.49 -0.25", "Se 0.82 -1.46 -1.94", "Se -0.85 1.44 -1.94", "Se 2.33 1.34 1.54", "Se -2.37 -1.37 1.54", "Se -2.44 4.19 1.57", "Se 2.41 -4.21 1.57", "Se -0.81 -4.20 1.58", "Se -4.04 1.39 1.58", "Se 0.77 4.19 1.57", "Se 4.01 -1.43 1.57", "W -2.48 -3.31 -0.09", "W -4.10 -0.49 -0.09", "W 4.10 -3.33 -0.07", "W -0.83 5.21 -0.07"]}, {"charge": 0, "method": "HSE06", "net_spin_μB": 0, "structure": "One C lies 0.93 Å inwards from a site of Se, with 3 W at 2.02 (×2) and 2.04 Å. One C lies 0.93 Å inwards from a site of Se, with 3 W at 2.02 (×2) and 2.04 Å. The two sites are 3.29 Å apart, in one plane of atoms. The C and the other C are 3.23 Å apart.", "Bader_charges_e": ["C -1.08", "C -1.08"], "one_electron_levels_in_the_gap_eV": {"HSE06": ["1.20: empty, 35% on Se, 33% on C, 32% on W", "1.57: empty, 42% on Se, 36% on W, 22% on C"], "r²SCAN+rVV10 with spin–orbit coupling": ["0.58 (×2): empty", "0.94 (×2): empty"]}, "nearest_atoms": ["C 0.81 -1.40 0.60", "C -0.81 1.40 0.60", "W 2.43 -0.49 -0.19", "W 0.79 2.35 -0.19", "W 0.82 -3.27 -0.15", "W -2.42 2.35 -0.15", "W -0.79 -0.45 -0.25", "Se 0.84 -1.45 -1.96", "Se -0.84 1.46 -1.96", "Se 2.33 1.35 1.53", "Se -2.35 -1.36 1.53", "Se -4.02 1.41 1.57", "Se -0.79 -4.18 1.57", "Se 4.01 -1.42 1.56", "Se 0.78 4.19 1.55", "Se -2.42 4.21 1.57", "Se 2.43 -4.20 1.57", "W -4.10 -0.49 -0.08", "W -2.47 -3.30 -0.08", "W 4.11 -3.33 -0.08", "W -0.83 5.22 -0.08"]}, {"charge": -1, "method": "HSE06", "net_spin_μB": 1, "structure": "One C lies 0.82 Å inwards and 0.05 Å sideways from a site of Se, with 3 W at 2.03 Å. One C lies 0.82 Å inwards and 0.05 Å sideways from a site of Se, with 3 W at 2.03 Å. The two sites are 3.28 Å apart, in one plane of atoms. The C and the other C are 3.18 Å apart.", "largest_moments_μB": ["C 0.27", "C 0.27", "W 0.08", "W -0.08", "Se 0.07", "Se 0.07"], "Bader_charges_e": ["C -1.12", "C -1.12"], "one_electron_levels_in_the_gap_eV": {"HSE06": ["0.59: up, filled, 37% on W, 32% on Se, 31% on C", "1.44: up, empty, 40% on W, 39% on Se, 21% on C", "1.49: down, empty, 36% on W, 34% on Se, 30% on C", "1.78: down, empty, 43% on Se, 38% on W, 20% on C"], "r²SCAN+rVV10 with spin–orbit coupling": ["0.32: filled", "0.88 (×2): empty", "1.16: empty"]}, "charge_correction_eV": 0.76, "nearest_atoms": ["C 0.79 -1.38 0.71", "C -0.79 1.38 0.71", "W 2.40 -0.52 -0.18", "W 0.75 2.33 -0.18", "W -2.37 2.32 -0.15", "W 0.82 -3.21 -0.15", "W -0.74 -0.43 -0.22", "Se 0.85 -1.45 -2.00", "Se -0.83 1.46 -2.00", "Se 2.32 1.34 1.53", "Se -2.35 -1.35 1.52", "Se -4.00 1.41 1.58", "Se -0.78 -4.17 1.58", "Se 4.01 -1.41 1.56", "Se 0.79 4.18 1.56", "Se -2.42 4.19 1.57", "Se 2.42 -4.19 1.57", "W -2.47 -3.31 -0.07", "W -4.10 -0.49 -0.07"]}, {"charge": -2, "method": "HSE06", "net_spin_μB": 0, "structure": "One C lies 0.77 Å inwards and 0.07 Å sideways from a site of Se, with 3 W at 2.02 Å. One C lies 0.77 Å inwards and 0.07 Å sideways from a site of Se, with 3 W at 2.02 Å. The two sites are 3.29 Å apart, in one plane of atoms. The C and the other C are 3.16 Å apart.", "Bader_charges_e": ["C -1.17", "C -1.17"], "one_electron_levels_in_the_gap_eV": {"HSE06": ["0.20: filled, 69% on W, 28% on Se", "0.96: filled, 37% on W, 32% on Se, 30% on C", "1.66: empty, 41% on Se, 40% on W, 18% on C"], "r²SCAN+rVV10 with spin–orbit coupling": ["0.64 (×2): filled", "1.09 (×2): empty"]}, "charge_correction_eV": 3.03, "nearest_atoms": ["C 0.79 -1.37 0.76", "C -0.79 1.37 0.76", "W 0.83 -3.16 -0.14", "W -2.32 2.30 -0.14", "W -0.70 -0.40 -0.20", "W 2.37 -0.53 -0.17", "W 0.72 2.32 -0.17", "Se -0.82 1.47 -2.03", "Se 0.87 -1.44 -2.03", "Se 2.33 1.34 1.53", "Se -2.33 -1.35 1.51", "Se -3.99 1.41 1.58", "Se -0.77 -4.16 1.58", "Se 4.02 -1.39 1.57", "Se 0.80 4.17 1.57", "Se -2.41 4.19 1.56", "Se 2.42 -4.18 1.56", "W -4.10 -0.48 -0.06", "W -2.46 -3.31 -0.06"], "next_states_found": [{"higher_by_eV": {"HSE06": 0.06}, "net_spin_μB": 2, "structure": "One C lies 0.77 Å inwards and 0.05 Å sideways from a site of Se, with 3 W at 2.03 (×2) and 2.06 Å. One C lies 0.77 Å inwards and 0.05 Å sideways from a site of Se, with 3 W at 2.03 (×2) and 2.06 Å. The two sites are 3.29 Å apart, in one plane of atoms. The C and the other C are 3.19 Å apart."}]}], "run_times": ["r²SCAN+rVV10 single point in our DFT code (48 atoms): 18 s on 4 vCPUs (AMD EPYC).", "r²SCAN+rVV10 rough relaxations of the search, up to eight in turn, in our DFT code, 15 runs (48 atoms): 59 to 1,397 s each on 4 vCPUs (AMD EPYC 9755).", "relaxations with a learned potential, and not DFT (48 atoms): 3 s on one shared H100.", "relaxations with the learned potential PET-MAD, and not DFT (48 atoms): 125 s on 16 vCPUs (Intel Xeon).", "r²SCAN+rVV10 single point in our DFT code, 5 runs (108 atoms): 36 to 160 s each on 16 vCPUs (AMD EPYC, AMD EPYC 9755, Intel Xeon 6975P-C).", "r²SCAN+rVV10 relaxation in our DFT code, 8 runs (108 atoms): 94 to 321 s each on 16 vCPUs (AMD EPYC 9755, Intel Xeon 6975P-C, Intel Xeon Platinum 8488C).", "HSE06 single point in our DFT code (108 atoms): 14 s on one H200.", "HSE06 relaxation in our DFT code, 7 runs (108 atoms): 15 to 26 s each on one H100.", "HSE06 search for a lower electronic state in our DFT code, 4 runs (108 atoms): 43 to 102 s each on one H100.", "screened hybrid single point in our DFT code (108 atoms): 24 s on one H100.", "screened hybrid single point with a search for a lower electronic state in our DFT code, 4 runs (108 atoms): 50 to 120 s each on one H100.", "rev-vdW-DF2 single point in our DFT code (108 atoms): 27 s on 16 vCPUs (AMD EPYC).", "rev-vdW-DF2 relaxation with a search for a lower electronic state in our DFT code, 4 runs (108 atoms): 99 to 342 s each on 16 vCPUs (AMD EPYC 9755, Intel Xeon 6975P-C).", "r²SCAN+rVV10 search for a lower electronic state in our DFT code, 3 runs (108 atoms): 604 to 1,334 s each on 16 vCPUs (AMD EPYC 9755, Intel Xeon Platinum 8259CL).", "r²SCAN+rVV10 spin–orbit single point in our DFT code (108 atoms): 14 s on one H100.", "r²SCAN+rVV10 spin–orbit single point with a search for a lower electronic state in our DFT code, 3 runs (108 atoms): 23 to 32 s each on one H100."]}